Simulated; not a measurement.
{"series": "Ions by the loss of H from YHₙ, in the gas", "what_changes": "the number of H ligands, n", "about": "These values are gathered from the members' own records, and the series may have further members that aren't given here. A pair of members is compared in the methods that have both. The methods disagree on it if two put it in opposite orders, each by more than any stated margin, and it's otherwise too close to tell if one is within that margin. Signs are counted likewise. A percentage is null where the mean size is within the margin. Agreement between methods doesn't show that they're right.", "quantities": [{"quantity": "the threshold at 0 K of dissociative attachment, with the electron on what is lost, in eV", "methods_and_checks": ["A threshold is the least energy that an electron has to bring for the parts at rest, with no barrier or resonance calculated, and a negative one means that the step gives out energy. Single points in PySCF, in a triple-zeta basis with diffuse functions (quadruple zeta for CCSD(T)), on ωB97X-D3(BJ) structures, with a shared spin–orbit shift and, unless the value is vertical, zero-point energy. A member may never have been made. Each ion has the lowest form that any start reached. Other isomers weren't searched for, and may lie lower. Thresholds of attachment aren't checked against measurements."], "members": [{"member": "e⁻ + YH → Y + H⁻", "note": "One determinant may give only part of the spin–orbit lowering of the free Y, so thresholds that produce it may be too high.", "ωB97M-V": 2.03, "PBE0-D3(BJ)": 2.05, "r²SCAN-D4": 1.82, "B2GP-PLYP-D3(BJ)": 2.23, "CCSD(T)": 2.13}, {"member": "e⁻ + YH2 → YH + H⁻", "ωB97M-V": 1.81, "PBE0-D3(BJ)": 2.13, "r²SCAN-D4": 2.31, "B2GP-PLYP-D3(BJ)": 2.01, "CCSD(T)": 1.75}, {"member": "e⁻ + YH3 → YH2 + H⁻", "ωB97M-V": 2.35, "PBE0-D3(BJ)": 2.31, "r²SCAN-D4": 2.25, "B2GP-PLYP-D3(BJ)": 2.45, "CCSD(T)": 2.37}], "agreement": {"margin": 0.05, "all methods": {"on_each_member's_sign": {"agree": 3, "disagree": 0}, "on_each_pair's_order": {"agree": 1, "disagree": 2}}, "PBE0-D3(BJ) against ωB97M-V": {"on_each_member's_sign": {"agree": 3, "disagree": 0}, "on_each_pair's_order": {"agree": 2, "disagree": 1}, "mean_difference": 0.1, "mean_absolute_difference_as_percent_of_the_mean_size": 6.1, "mean_absolute_difference_in_changes_between_members_as_percent_of_their_mean_size": 66.7}, "r²SCAN-D4 against ωB97M-V": {"on_each_member's_sign": {"agree": 3, "disagree": 0}, "on_each_pair's_order": {"agree": 1, "disagree": 2}, "mean_difference": 0.0633, "mean_absolute_difference_as_percent_of_the_mean_size": 13.1, "mean_absolute_difference_in_changes_between_members_as_percent_of_their_mean_size": 131.5}, "B2GP-PLYP-D3(BJ) against ωB97M-V": {"on_each_member's_sign": {"agree": 3, "disagree": 0}, "on_each_pair's_order": {"agree": 3, "disagree": 0}, "mean_difference": 0.167, "mean_absolute_difference_as_percent_of_the_mean_size": 8.1, "mean_absolute_difference_in_changes_between_members_as_percent_of_their_mean_size": 18.5}, "CCSD(T) against ωB97M-V": {"on_each_member's_sign": {"agree": 3, "disagree": 0}, "on_each_pair's_order": {"agree": 3, "disagree": 0}, "mean_difference": 0.02, "mean_absolute_difference_as_percent_of_the_mean_size": 2.9, "mean_absolute_difference_in_changes_between_members_as_percent_of_their_mean_size": 29.6}}}, {"quantity": "the threshold at 0 K of dissociative ionisation, in eV", "methods_and_checks": ["A threshold is the least energy that an electron has to bring for the parts at rest, with no barrier or resonance calculated, and a negative one means that the step gives out energy. Single points in PySCF, in a triple-zeta basis with diffuse functions (quadruple zeta for CCSD(T)), on ωB97X-D3(BJ) structures, with a shared spin–orbit shift and, unless the value is vertical, zero-point energy. A member may never have been made. Each ion has the lowest form that any start reached. Other isomers weren't searched for, and may lie lower. The check that follows covers only the members that are marked as within it. On 16 measured thresholds of dissociative ionisation (of halomethanes, three hydrides and three carbonyls), ωB97M-V is off by a mean of 0.25 eV (2.1%), which passes the limit of 3% that was set beforehand, as do its trends."], "members": [{"member": "e⁻ + YH → Y⁺ + H + 2 e⁻", "note": "The methods disagree on the spin of Y⁺: the triplet is lower in PBE0-D3(BJ) and r²SCAN-D4, by up to 0.10 eV. The relaxed Y⁺ is taken as the singlet in every method. In ωB97M-V, Y⁺ is a mixture of spins (⟨S²⟩ is 0.51, against 0.00 for a pure singlet), and no energy is corrected for that.", "ωB97M-V": 8.97, "PBE0-D3(BJ)": 8.88, "r²SCAN-D4": 8.66, "B2GP-PLYP-D3(BJ)": 8.86, "CCSD(T)": 8.96}, {"member": "e⁻ + YH2 → YH⁺ + H + 2 e⁻", "ωB97M-V": 8.92, "PBE0-D3(BJ)": 8.89, "r²SCAN-D4": 9.01, "B2GP-PLYP-D3(BJ)": 8.79, "CCSD(T)": 8.87}, {"member": "e⁻ + YH3 → YH2⁺ + H + 2 e⁻", "ωB97M-V": 9.26, "PBE0-D3(BJ)": 9.11, "r²SCAN-D4": 9.16, "B2GP-PLYP-D3(BJ)": 9.16, "CCSD(T)": 9.29}], "agreement": {"margin": 0.05, "all methods": {"on_each_member's_sign": {"agree": 3, "disagree": 0}, "on_each_pair's_order": {"agree": 2, "disagree": 1}}, "PBE0-D3(BJ) against ωB97M-V": {"on_each_member's_sign": {"agree": 3, "disagree": 0}, "on_each_pair's_order": {"agree": 2, "disagree": 0, "too_close_to_tell": 1}, "mean_difference": -0.09, "mean_absolute_difference_as_percent_of_the_mean_size": 1.0, "mean_absolute_difference_in_changes_between_members_as_percent_of_their_mean_size": 35.3}, "r²SCAN-D4 against ωB97M-V": {"on_each_member's_sign": {"agree": 3, "disagree": 0}, "on_each_pair's_order": {"agree": 2, "disagree": 0, "too_close_to_tell": 1}, "mean_difference": -0.107, "mean_absolute_difference_as_percent_of_the_mean_size": 1.8, "mean_absolute_difference_in_changes_between_members_as_percent_of_their_mean_size": 117.6}, "B2GP-PLYP-D3(BJ) against ωB97M-V": {"on_each_member's_sign": {"agree": 3, "disagree": 0}, "on_each_pair's_order": {"agree": 2, "disagree": 0, "too_close_to_tell": 1}, "mean_difference": -0.113, "mean_absolute_difference_as_percent_of_the_mean_size": 1.3, "mean_absolute_difference_in_changes_between_members_as_percent_of_their_mean_size": 8.8}, "CCSD(T) against ωB97M-V": {"on_each_member's_sign": {"agree": 3, "disagree": 0}, "on_each_pair's_order": {"agree": 2, "disagree": 0, "too_close_to_tell": 1}, "mean_difference": -0.01, "mean_absolute_difference_as_percent_of_the_mean_size": 0.3, "mean_absolute_difference_in_changes_between_members_as_percent_of_their_mean_size": 23.5}}}, {"quantity": "the threshold at 0 K of dissociative attachment, with the electron on what remains, in eV", "methods_and_checks": ["A threshold is the least energy that an electron has to bring for the parts at rest, with no barrier or resonance calculated, and a negative one means that the step gives out energy. Single points in PySCF, in a triple-zeta basis with diffuse functions (quadruple zeta for CCSD(T)), on ωB97X-D3(BJ) structures, with a shared spin–orbit shift and, unless the value is vertical, zero-point energy. A member may never have been made. Each ion has the lowest form that any start reached. Other isomers weren't searched for, and may lie lower. Thresholds of attachment aren't checked against measurements."], "members": [{"member": "e⁻ + YH2 → YH⁻ + H", "note": "In the reference determinant of B2GP-PLYP-D3(BJ), YH⁻ is a mixture of spins (⟨S²⟩ is 0.93, against 0.75 for a pure doublet), which makes B2GP-PLYP-D3(BJ) less sure.", "ωB97M-V": 2.38, "PBE0-D3(BJ)": 2.22, "r²SCAN-D4": 2.19, "B2GP-PLYP-D3(BJ)": 2.35, "CCSD(T)": 2.18}, {"member": "e⁻ + YH3 → YH2⁻ + H", "note": "In the reference determinant of CCSD(T), YH2⁻ is a mixture of spins (⟨S²⟩ is 0.41, against 0.00 for a pure singlet), which makes CCSD(T) less sure.", "ωB97M-V": 2.3, "PBE0-D3(BJ)": 2.13, "r²SCAN-D4": 2.06, "B2GP-PLYP-D3(BJ)": 2.14, "CCSD(T)": 2.04}], "agreement": {"margin": 0.05, "all methods": {"on_each_member's_sign": {"agree": 2, "disagree": 0}, "on_each_pair's_order": {"agree": 1, "disagree": 0}}, "PBE0-D3(BJ) against ωB97M-V": {"on_each_member's_sign": {"agree": 2, "disagree": 0}, "on_each_pair's_order": {"agree": 1, "disagree": 0}, "mean_difference": -0.165, "mean_absolute_difference_as_percent_of_the_mean_size": 7.1, "mean_absolute_difference_in_changes_between_members_as_percent_of_their_mean_size": 12.5}, "r²SCAN-D4 against ωB97M-V": {"on_each_member's_sign": {"agree": 2, "disagree": 0}, "on_each_pair's_order": {"agree": 1, "disagree": 0}, "mean_difference": -0.215, "mean_absolute_difference_as_percent_of_the_mean_size": 9.2, "mean_absolute_difference_in_changes_between_members_as_percent_of_their_mean_size": 62.5}, "B2GP-PLYP-D3(BJ) against ωB97M-V": {"on_each_member's_sign": {"agree": 2, "disagree": 0}, "on_each_pair's_order": {"agree": 1, "disagree": 0}, "mean_difference": -0.095, "mean_absolute_difference_as_percent_of_the_mean_size": 4.1, "mean_absolute_difference_in_changes_between_members_as_percent_of_their_mean_size": 162.5}, "CCSD(T) against ωB97M-V": {"on_each_member's_sign": {"agree": 2, "disagree": 0}, "on_each_pair's_order": {"agree": 1, "disagree": 0}, "mean_difference": -0.23, "mean_absolute_difference_as_percent_of_the_mean_size": 9.8, "mean_absolute_difference_in_changes_between_members_as_percent_of_their_mean_size": 75.0}}}]}